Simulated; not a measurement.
{"formula": "Y2IrSi", "space_group": "Amm2", "property": "optical response and colour of a metal", "method": {"name": "r²SCAN", "program": "dft", "known_error": "In our tests on 21 metals, its reflectance near 633 nm missed the measured one by 4 percentage points in the median, but by 19 to 28 in copper, TiN and AuAl₂, and in an earlier test by 38 in VN."}, "notes": ["The spectrum is that of independent particles, without local fields or spin–orbit coupling. The free electrons' damping isn't calculated, but taken as 0.1 eV. The transitions between bands are smeared by 0.1 eV, and their lifetimes, which would smooth peaks and dips, are left out.", "A reflectance is a flat surface's at normal incidence, and the colour is that of its mirror reflection in daylight. They and ε are means over polarisations. The film is free-standing and has that mean ε, and the sunlight is AM1.5G. The sphere is far smaller than the wavelength, and a value for a range is a mean over photon energy.", "The lowest plasmon is taken as the first energy at which ε₁ rises through zero with an ε₂ under 2, or under 5 if that zero is sharp. The strongest peak of energy loss can lie far higher. Over 8 eV ε₁ often grazes zero, so the plasmon can be many eV wide, and another zero could have counted. Its energy hasn't been tested against measurement."], "values": {"unscreened_plasma_energy_of_free_electrons_eV": 3.14, "least_unscreened_plasma_energy_over_polarisations_eV": 1.9, "polarisation_of_plasmon_and_onset": "along a", "lowest_plasmon_eV": 15.09, "interband_onset_eV": null, "reflectance_percent": {"450 nm": 55, "550 nm": 54, "633 nm": 55, "650 nm": 57}, "permittivity_at_633_nm": {"ε1": -3.8, "ε2": 18}, "interband_ε2": {"0.5 eV": 50, "0.75 eV": 40, "1 eV": 42, "1.25 eV": 32, "1.5 eV": 30, "2 eV": 18, "3 eV": 9.4, "5 eV": 7.5}, "plasmonic_quality_−ε1/ε2_at_633_nm": 0.21, "colour_CIELAB": {"L*": 79, "a*": 1, "b*": 0, "C*": 1}, "sunlight_absorbed_by_an_opaque_piece_percent": 42, "daylight_through_a_10_nm_film_percent": 26, "width_of_hyperbolic_range_eV": 0.0, "absorption_of_a_small_sphere_in_water_um2_per_um3": {"400 to 700 nm": 19, "700 to 1350 nm": 4.7}, "mean_interband_ε2_from_800_to_2500_nm": 37}, "structure": {"cell": {"a": 3.938, "b": 4.201, "c": 10.631}, "sites": [["Y", "2a", 0, 0, 0], ["Y", "2b", 0.5, 0, 0.2826], ["Ir", "2a", 0, 0, 0.7176], ["Si", "2b", 0.5, 0, 0.5779]], "relaxed_in": "r²SCAN", "starting_structure": "a calculated one from the Alexandria database"}, "ground_state": {"method": "r²SCAN", "program": "dft", "energy_above_hull_meV_per_atom": 44, "magnetic_order": "none"}, "notes_on_the_results": {"notes": ["The free electrons' plasma energy is 3.14 eV (3.8 along a, 3.4 along b and 1.9 along c). The plasmon is given for light polarised along a, where the crystal conducts best. That polarisation's ε₁ first rises through zero at 0.68 eV, but with an ε₂ of 57 that is too damped to count as a plasmon. The lowest zero that is sharp, or has little loss, is the plasmon at 15.09 eV.", "For light polarised along a, the ε₂ of the transitions between bands is already over 1 at 0.3 eV, the lowest energy that is looked at, so no onset is given. A clear window, in which it stays under 1 just above the plasmon, is looked for only where the plasmon lies under 5 eV.", "At 633 nm, by axis, ε is −10 + 21i along a, 0.40 + 13i along b and −1.8 + 19i along c. Depending on the polarisation, it reflects 65% along a, 46% along b and 55% along c, a contrast of 19 points.", "The absorption of a small sphere of it in water has no strong, clear peak between 0.5 and 5 eV, but rises to 56 μm² per μm³ by 5 eV. The sphere's plasmon needs ε₁ near −3.5 and a small ε₂.", "From 3.51 eV to 4.83 eV, ε₁ is negative for one polarisation and positive for another, and that is the widest of several such stretches. But to count as hyperbolic it has to be larger in size than ε₂ in both, and no such range is 0.05 eV wide. Within that stretch it comes nearest at 3.71 eV, where ε is −1.3 + 6.2i along a, −0.27 + 6.7i along b and 1.5 + 7.7i along c."]}, "run_times": {"this_property": ["r²SCAN single point with independent-particle optics (4 atoms, 640 k-points, 160-point k-mesh for the optics, 64 bands, k·p interpolation between the k-points): 46 s on 4 vCPUs (AMD EPYC)."]}}